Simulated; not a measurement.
{"formula": "Sc3Cu2Zn", "space_group": "P-3m1", "property": "relaxed structure and formation energy", "method": {"name": "r²SCAN", "program": "dft", "known_error": "On alloys and other crystals with few anions or none in our tests, it missed measured formation enthalpies by 0.05 eV per atom and volumes by 1.5% on average. Its competing phases and elements may have used any of our builds. Put on one zero, their energies agreed within 0.13 meV per atom in nine of ten, but about one magnetic run in fifty ended in another state."}, "notes": ["A learned potential took the relaxation's first steps, and DFT finished it. No distortion of lower symmetry was looked for, except any that an order of spins or orbitals brings, so the crystal may be unstable against one.", "The hull is built from a list of measured and predicted phases of these elements, in the same method. Most of those were relaxed by a learned potential and then loosely by DFT, which in a few left the potential's cell as it was.", "In our tests the cohesive energies of 22 transition metals missed by 0.4 eV per atom on average, and a compound carries its elements' errors in proportion.", "The states at the Fermi level are averaged over about 0.1 eV.", "A label such as Sc1 counts that element's sites, in the structure's order.", "The formation energy is relative to hcp Sc (ferromagnetic in r²SCAN, unlike the real metal; the moments lower that metal by about 40 meV per Sc atom), fcc Cu and hcp Zn."], "caution": "Some of these results are doubtful; see the notes after them.", "structure": {"cell": {"a": 4.62, "c": 11.337}, "sites": [["Sc", "2c", 0, 0, 0.245], ["Sc", "2d", "1/3", "2/3", 0.0788], ["Sc", "2d", "1/3", "2/3", 0.5828], ["Cu", "1a", 0, 0, 0], ["Cu", "1b", 0, 0, 0.5], ["Cu", "2d", "1/3", "2/3", 0.8284], ["Zn", "2d", "1/3", "2/3", 0.3295]], "relaxed_in": "r²SCAN", "before_relaxation": {"source": "a calculated one from the Alexandria database", "space_group": "P-3m1", "cell": {"a": 4.659, "c": 11.389}, "sites": [["Sc", "2c", 0, 0, 0.2453], ["Sc", "2d", "1/3", "2/3", 0.0791], ["Sc", "2d", "1/3", "2/3", 0.5829], ["Cu", "1a", 0, 0, 0], ["Cu", "1b", 0, 0, 0.5], ["Cu", "2d", "1/3", "2/3", 0.8282], ["Zn", "2d", "1/3", "2/3", 0.3301]]}}, "values": {"formation_energy_eV_per_atom": -0.309, "energy_above_hull_meV_per_atom": 7, "cohesive_energy_eV_per_atom": 3.87, "band_gap_eV": 0.0, "states_at_fermi_level_per_eV_per_atom": 0.63, "unenhanced_sommerfeld_coefficient_mJ_per_K2_per_mol_of_atoms": 1.48, "density_g_per_cm3": 5.19, "volume_Å3_per_atom": 17.47, "magnetic_order": "none", "dimensions_of_bonding": 3, "is_polar": false, "nearest_neighbours_Å": {"Sc–Cu": 2.78, "Sc–Zn": 2.83}, "neighbours": {"Sc1": "5 Cu (1 at 2.78, 3 at 2.79 and 1 at 2.89 Å), 3 Zn at 2.83 Å and 6 Sc (3 at 3.27 and 3 at 3.31 Å)", "Sc2": "7 Cu (3 at 2.81, 1 at 2.84 and 3 at 2.87 Å), 1 Zn at 2.84 Å and 6 Sc (3 at 3.21 and 3 at 3.27 Å)", "Sc3": "4 Cu (1 at 2.78 and 3 at 2.83 Å), 4 Zn (3 at 2.85 and 1 at 2.87 Å) and 6 Sc (3 at 3.26 and 3 at 3.31 Å)", "Cu1": "8 Sc (2 at 2.78 and 6 at 2.81 Å) and 6 Cu at 3.30 Å", "Cu2": "8 Sc (6 at 2.83 and 2 at 2.89 Å) and 6 Zn at 3.29 Å", "Cu3": "8 Sc at 2.78 to 2.87 Å, 3 Zn at 3.21 Å and 3 Cu at 3.30 Å", "Zn": "8 Sc at 2.83 to 2.87 Å and 6 Cu (3 at 3.21 and 3 at 3.29 Å)"}, "lowest_mixture_of_other_formulas": [{"formula": "ScCu", "space_group": "Pm-3m", "share_of_atoms": 0.667, "formation_energy_eV_per_atom": -0.27, "structure_is_from": "the Materials Project"}, {"formula": "ScZn", "space_group": "Pm-3m", "share_of_atoms": 0.333, "formation_energy_eV_per_atom": -0.407, "structure_is_from": "the Materials Project"}], "energy_above_that_mixture_meV_per_atom": 7}, "notes_on_the_results": {"notes": ["Another structure of this formula, one from Alexandria in space group P4/mmm, lies 5 meV per atom below the crystal, which counts as a tie, and has nearly the same volume.", "No lower state came from starting with parallel or opposed spins."]}, "run_times": {"relaxation_and_ground_state": ["The learned potential PET-MAD, first guess at the structure, which DFT may not use (12 atoms): 15 s on 4 vCPUs (AMD EPYC).", "r²SCAN single point, 12 runs (12 atoms): from 10 s (50 k-points, spin-polarised) to 52 s (243 k-points, spin-polarised, light settings) on 4 vCPUs (Intel Xeon), summing to 5.4 min.", "r²SCAN relaxation, 2 runs (12 atoms): 7 s (243 k-points, 5 steps) and 8 s (540 k-points, 4 steps) on 16 vCPUs (AMD EPYC).", "r²SCAN single point with band energies (12 atoms, 243 k-points, bands at 139 k-points): 13 s on 16 vCPUs (Intel Xeon).", "Together these used 30 vCPU-minutes."]}}